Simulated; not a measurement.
{"formula": "MgSiO3", "space_group": "P2_1/c", "property": "doping limits", "method": {"name": "r²SCAN supercells of the charged native defects, at one k-point, corrected for their size, and set against HSE06's band edges, with the energies of some that come near setting a limit from a larger supercell of 160 atoms", "program": "VASP 6.6.1, with our DFT code for the band edges and the permittivity, and pydefect 0.10.1 for the correction", "known_error": "Where two crystals' limits differed by 0.75 eV or more, the one with the lower value had reached the higher measured carrier density in 26 of 26 p-type pairs, mostly against three oxides, and 36 of 47 n-type ones, and in wide gaps the limits can be too hopeful by 0.7 eV or more."}, "notes": ["The limits are from vacancies of Mg, Si and O; interstitial Mg, Si and O; the antisites O on Mg, O on Si, Mg on O, Si on O, Si on Mg and Mg on Si. Of the sites of O, only three were calculated. Net charges are in brackets, with any spin. With its electrons paired, each is taken at its usual charges, or, if it has none, at growing charges of both signs, up to one that is too great for it, and beyond 4 only as far as its ions' full charges lead. Unpaired electrons are tried where one of those states has a level for them. A listed state needn't be the defect's stable one anywhere in the gap, and at a high charge may include carriers that the host traps beside it. The supercell has 80 atoms, and its images lie 9.6 Å apart. There, at one mean-value k-point, away from Γ, VASP relaxed 187 defect structures with PBEsol, and then, with r²SCAN, each defect's best at each charge that it held. A relaxation stops, often at its first step in the second functional, once it is predicted to gain under 4 meV more in the first or 8 meV in the second, and that gain is counted. One that runs out of steps may have up to 50 meV left. The size correction (after Kumagai and Oba) uses a static permittivity of 6.0 to 7.5 by axis.", "A limit is the Fermi level at which the first of these native defects costs nothing, and says nothing of whether a dopant dissolves or is shallow.", "The remaining notes are on the crystal's structure and ground state.", "The gap in r²SCAN is typically 20 to 30% too narrow, by our tests."], "caution": "Some of these results are doubtful; see the notes after them.", "structure": {"cell": {"a": 9.375, "b": 8.81, "c": 5.166, "beta": 103.28}, "sites": [["Mg", "4e", 0.2441, 0.0127, 0.4573], ["Mg", "4e", 0.2489, 0.6536, 0.4652], ["Si", "4e", 0.0536, 0.1629, 0.825], ["Si", "4e", 0.4567, 0.159, 0.2527], ["O", "4e", 0.1057, 0.193, 0.1543], ["O", "4e", 0.1239, 0.6604, 0.7474], ["O", "4e", 0.1344, 0.0176, 0.7447], ["O", "4e", 0.3665, 0.6604, 0.1797], ["O", "4e", 0.3769, 0.5009, 0.6979], ["O", "4e", 0.3938, 0.2185, 0.5115]], "relaxed_in": "r²SCAN", "starting_structure": "a measured one from the Crystallography Open Database"}, "values": {"host_band_gap_eV": 6.72, "p_type_limit_above_valence_band_eV": 0.94, "n_type_limit_below_conduction_band_eV": 0.93, "growth_for_these_limits": "the best for each doping", "are_only_lower_bounds": true}, "ground_state": {"method": "r²SCAN", "program": "our DFT code", "energy_above_hull_meV_per_atom": 0, "magnetic_order": "none"}, "notes_on_the_results": {"notes": ["Aligned by the mean electrostatic potential, HSE06's valence-band top lies 0.88 eV below r²SCAN's, and its conduction-band bottom 0.22 eV above r²SCAN's, whose gap is 5.63 eV with the supercell's settings. The chemical potentials are bounded by the crystal's competing phases, calculated in our DFT code with r²SCAN at 0 K, and by O₂ at 1000 K and 1 bar, with free energies from CODATA and the NIST-JANAF tables. Any lower form of its own formula is ignored.", "With r²SCAN, VASP also relaxed the defects that come within 0.2 eV of setting a limit in a larger supercell, of 160 atoms whose images lie 12.3 Å apart, and corrected them likewise. That changed their energies by +0.04 eV for interstitial Mg (2+), −0.06 eV for Si on Mg (2+), +0.30 eV for the O vacancy (2+), +0.68 eV for Mg on O (4+) and +0.01 eV for the Mg vacancy (2−). The results include those changes, while the structures and the other defects' energies are the first cell's. The first cell alone gave a p-type limit of 0.94 eV and an n-type limit of 0.94 eV. In our tests, doubling the cell once more moved such defects' pinning levels by 0.03 eV on average, either way, and by 0.16 at most.", "p-type limit: 0.94 eV, counted from the valence-band top into the gap. With the Fermi level there, interstitial Mg (2+) and Si on Mg (2+) cost nothing. This is in the growth that favours p-type doping most, with chemical potentials, counted from the elements at 0 K, of −5.13 eV for Mg, −6.92 eV for Si and −1.10 eV for O, in equilibrium with O₂ gas at 1000 K and 1 bar.", "In that growth, with the Fermi level at the valence-band top, the formation energies, in the order in which the donors would pin it, are −1.88 eV for interstitial Mg (2+), −1.88 eV for Si on Mg (2+), −1.49 eV for the O vacancy (2+), −2.50 eV for Mg on O (4+), −1.09 eV for interstitial Si (4+), 0.33 eV for Si on O (6+), 1.27 eV for Si on O (5+, spin 1/2), 0.98 eV for Mg on O (3+, spin 1/2), 1.67 eV for Si on O (4+), 1.95 eV for interstitial Si (3+, spin 1/2), 3.14 eV for Mg on O (2+), 5.67 eV for Si on O (3+, spin 1/2), 3.10 eV for Si on Mg (+, spin 1/2), 8.59 eV for Si on O (2+), 5.25 eV for O on Mg (+, spin 1/2), 6.27 eV for O on Si (+, spin 1/2), 8.15 eV for Mg on O (+, spin 1/2) and 12.26 eV for Si on O (+, spin 1/2). Interstitial Mg (2+) has 6 O at 2.03 to 2.12 Å.", "n-type limit: 0.93 eV, counted from the conduction-band bottom into the gap. With the Fermi level there, the Mg vacancy (2−) costs nothing. This is in the growth that favours n-type doping most, with chemical potentials, counted from the elements at 0 K, of −1.64 eV for Mg, 0.00 eV for Si and −4.57 eV for O, in equilibrium with elemental Si and solid Mg₂SiO₄ from the Materials Project.", "In that growth, with the Fermi level at the conduction-band bottom, the formation energies, in the order in which the acceptors would pin it, are −1.87 eV for the Mg vacancy (2−), −1.25 eV for Mg on Si (2−), −1.40 eV for the Si vacancy (4−), −0.51 eV for interstitial O (2−), −0.80 eV for O on Mg (4−), 3.48 eV for O on Si (6−), 1.87 eV for O on Mg (3−, spin 1/2), 2.40 eV for the Si vacancy (3−, spin 1/2), 4.49 eV for O on Si (5−, spin 1/2), 3.80 eV for Si on O (4−), 2.75 eV for Si on O (2−), 5.66 eV for O on Si (4−), 4.44 eV for Si on O (3−, spin 1/2), 7.34 eV for Mg on O (4−), 4.64 eV for O on Mg (2−), 7.10 eV for Mg on O (3−, spin 1/2), 2.53 eV for Mg on Si (−, spin 1/2), 7.99 eV for O on Si (3−, spin 1/2), 2.84 eV for the Mg vacancy (−, spin 1/2), 6.37 eV for Mg on O (2−), 3.37 eV for interstitial O (−, spin 1/2), 4.16 eV for Si on O (−, spin 1/2), 9.82 eV for O on Si (2−), 8.81 eV for O on Mg (−, spin 1/2) and 12.99 eV for O on Si (−, spin 1/2). Where a defect costs more at a greater charge, by these energies it never takes that charge with the Fermi level in the gap. For a lower form of O on Si (6−) there is only a rough estimate from PBEsol, by which it would pin the Fermi level later. Around the Mg vacancy (2−), its 6 nearest O (at first 1.99 to 2.39 Å away) move by 0.1 to 0.3 Å outwards.", "HSE06 often falls short in a gap this wide. DD-RSH-CAM, a hybrid whose exact exchange follows the crystal's screening in r²SCAN, puts the band edges 9.2 eV apart, by our DFT code and without spin–orbit coupling. In oxides that is often 0.5 eV or more too wide. With its edges in place of HSE06's, the same defects would give a p-type limit of 2.73 eV and an n-type limit of 1.59 eV. That can't be trusted across so large a difference, but the limits from HSE06 are probably too hopeful.", "The O vacancy (3+), O on Mg (2+), O on Si (2+), Mg on O (5+) and Si on O (7+) are left out, since each doesn't hold that charge here, and takes electrons from the valence band or from distant atoms. Mg on O (−) is left out, since it doesn't hold that charge here, and gives electrons to the conduction band or to distant atoms. Whether a defect holds a charge was tested only in PBEsol or r²SCAN, so a state that is left out might be held with the Fermi level between r²SCAN's band edge and HSE06's. One of the runs for each of interstitial Si (4+) and interstitial O (2−) gave no usable energy, so a cheaper form may have been missed.", "A self-trapped hole in the perfect crystal, which isn't counted here, costs nothing with the Fermi level 1.08 eV above the valence-band top, so by this method it pins the Fermi level there first."]}, "run_times": {"this_property": ["Our DFT code, r²SCAN single point (40 atoms, 24 k-points): 24 s on 4 vCPUs (Intel Xeon 6975P-C).", "Our DFT code, HSE06 single point with band energies (40 atoms, 16 k-points, bands at 4 k-points): 3.5 min on 16 vCPUs (AMD EPYC).", "Our DFT code, r²SCAN single point with band energies (40 atoms, 54 k-points, bands at 4 k-points): 43 s on 4 vCPUs (AMD EPYC 7R13).", "Our DFT code, r²SCAN DFPT Γ-point phonons, permittivity and Born charges with their ground state (40 atoms, 24 k-points, further k-points of its own for the field's response): 2.1 min on 16 vCPUs (AMD EPYC).", "pydefect, finite-size charge corrections, 231 runs: 1 to 3 s each on 4 vCPUs, summing to 8.6 min.", "Our DFT code, r²SCAN DFPT permittivity and Born charges with their ground state (40 atoms, 24 k-points, further k-points of its own for the field's response): 18 s on 16 vCPUs (AMD EPYC).", "Our DFT code, RPA@r²SCAN dielectric matrix at one q-point with its ground state (40 atoms, 2 k-points, 1,732 empty bands, 150 eV screening cutoff): 1.9 min on 16 vCPUs (Intel Xeon).", "Our DFT code, DD-RSH-CAM single point (40 atoms, 16 k-points): 2.8 min on 16 vCPUs (Intel Xeon).", "Our DFT code, DD-RSH-CAM's screened stand-in single point with band energies (40 atoms, 16 k-points, bands at 4 k-points): 5.3 min on 16 vCPUs (Intel Xeon).", "Its runs, timed or not, include those on the perfect crystal, and any on an element, but not those behind its hull of competing phases."]}}